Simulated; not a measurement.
{"formula": "Sr3Cu2Sc2O5S2", "space_group": "I4/mmm", "property": "Bader charges", "method": {"name": "r²SCAN, with Bader's analysis of the density", "program": "our DFT code", "known_error": "In our tests on over 100 crystals, our DFT code's and VASP's mean charges of an element differed by 0.01 e in the median, and by about 0.3 e at most, in perchlorates, where our DFT code's match a calculation with all the electrons."}, "notes": ["Sites are numbered by element in the order of the structure's list, and are given only where an element's atoms differ by 0.05 e or more.", "A Bader charge is not an oxidation state: in a salt it's usually smaller, and in an alloy it also counts how the atoms share the space.", "Our own script averages the atoms' charges, and gives any maximum of the density on a bond between two like atoms of a non-metal or metalloid to those atoms.", "The remaining notes are on the crystal's structure and ground state.", "r²SCAN puts Cu's and Ag's filled d levels too high, so such a compound's gap is typically 0.8 to 1.5 eV too narrow, and can close."], "values": {"mean_charges_e": {"Sr": 1.57, "Cu": 0.42, "Sc": 2.03, "O": -1.44, "S": -1.19}, "charges_of_unlike_sites_e": {"Sr1": 1.63, "Sr2": 1.54}, "mean_basin_volumes_Å3": {"Sr": 17.0, "Cu": 13.2, "Sc": 8.5, "O": 14.6, "S": 23.8}}, "structure": {"cell": {"a": 4.068, "c": 25.937}, "sites": [["Sr", "2a", 0, 0, 0], ["Sr", "4e", 0, 0, 0.1445], ["Cu", "4d", 0, 0.5, 0.25], ["Sc", "4e", 0, 0, 0.4237], ["O", "2b", 0, 0, 0.5], ["O", "8g", 0, 0.5, 0.0864], ["S", "4e", 0, 0, 0.3009]], "relaxed_in": "r²SCAN", "starting_structure": "a measured one from the Crystallography Open Database"}, "ground_state": {"method": "r²SCAN", "program": "our DFT code", "energy_above_hull_meV_per_atom": 46, "magnetic_order": "none"}, "run_times": {"this_property": ["Our DFT code, r²SCAN single point with Bader charges (14 atoms, 243 k-points): 34 s on 4 vCPUs (Intel Xeon)."]}}